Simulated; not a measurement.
{"formula": "MnAu2Zn6", "space_group": "C2/m", "property": "Bader charges", "method": {"name": "r²SCAN, with Bader's analysis of the density", "program": "our DFT code", "known_error": "In our tests on over 100 crystals, our DFT code's and VASP's mean charges of an element differed by 0.01 e in the median, and by about 0.3 e at most, in perchlorates, where our DFT code's match a calculation with all the electrons."}, "notes": ["Sites are numbered by element in the order of the structure's list, and are given only where an element's atoms differ by 0.05 e or more.", "A Bader charge is not an oxidation state: in a salt it's usually smaller, and in an alloy it also counts how the atoms share the space.", "Our own script averages the atoms' charges, and gives any maximum of the density on a bond between two like atoms of a non-metal or metalloid to those atoms.", "Electrons between the atoms, as in an electride, count as an atom's unless the density has a maximum there.", "The values leave out spin–orbit coupling.", "The remaining notes are on the crystal's structure and ground state.", "r²SCAN can give a metal moments that are too large, or that the real one lacks, and can choose the wrong order."], "structure": {"cell": {"a": 11.748, "b": 3.862, "c": 6.344, "beta": 110.81}, "sites": [["Mn", "2a", 0, 0, 0], ["Au", "4i", 0.4399, 0, 0.6754], ["Zn", "4i", 0.1089, 0, 0.6666], ["Zn", "4i", 0.2248, 0, 0.3338], ["Zn", "4i", 0.3283, 0, 1.0022]], "relaxed_in": "r²SCAN", "starting_structure": "a calculated one from the Alexandria database"}, "values": {"mean_charges_e": {"Mn": 0.77, "Au": -0.93, "Zn": 0.18}, "charges_of_unlike_sites_e": {"Zn1": 0.25, "Zn2": 0.21, "Zn3": 0.09}, "mean_basin_volumes_Å3": {"Mn": 11.8, "Au": 20.9, "Zn": 13.5}}, "ground_state": {"method": "r²SCAN", "program": "our DFT code", "energy_above_hull_meV_per_atom": 52, "magnetic_order": "antiferromagnetic"}, "run_times": {"this_property": ["Our DFT code, r²SCAN single point with Bader charges (18 atoms, 432 k-points, spin-polarised): 78 s on 16 vCPUs (AMD EPYC)."]}}